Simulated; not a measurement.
{"formula": "Cs2LaGdO4", "space_group": "P-3m1", "property": "orbital make-up of the electronic states", "method": {"name": "r²SCAN, with Löwdin's projections of the states", "program": "our DFT code", "known_error": "In our tests on 61 crystals, our DFT code and VASP agreed within 0.05 eV on a centre and 1 point on a share nine times in ten, but another choice of orbitals often changes a share by 10 to 60% of itself, and typically moves a centre by 0.1 eV, or by 0.3 for an early metal's d and 0.7 for a metal's p."}, "notes": ["Our DFT code projects the states on free atoms' orbitals, made orthogonal by Löwdin's method, and our own script averages over energy, so counts and shares are approximate.", "A shell's centre is the mean energy of the middle 80% of its filled states, over all its element's atoms, and its marks are the means around their 10% and 90% points. Its count includes its share of the bonds, so a formally empty shell has one too.", "What a shell has below the lowest energy that is counted, as in the 2s bands of N, O and F, is left out, so its count can be short.", "r²SCAN puts Gd's filled 4f states about 3 eV too high, and its empty ones too low.", "Energies are from the valence-band top, and states are counted down to −12 eV, or −17 for Cs 5p. A shell may have gaps between its marks, so its centre is a mean and needn't be a level. Weight in a distant band can pull a mark far out, and the centre too.", "The shares of the highest filled and the lowest empty state are means over any states that are degenerate with them. Those within 0.3 eV can differ, since a flatter band nearby can outweigh that state.", "The empty d shell of Cs isn't projected on, so the other atoms' shares take in part of that weight.", "The d shells of La and Gd are wide enough to take in part of the neighbours' states, so their weight in the filled states can be too high.", "The f shell of La is empty in the free atom, so its count is mixed in from other states, and its weight in the filled states depends much on the projection.", "These states are calculated without spin–orbit coupling, which would split Cs 5p and Gd 4f.", "The remaining notes are on the crystal's structure and ground state.", "The gap in r²SCAN is typically 20 to 30% too narrow, by our tests.", "r²SCAN can choose the wrong magnetic order, or give one to a crystal that really has none."], "caution": "Some of these results are doubtful; see the notes after them.", "values": {"filled_shells": {"Cs 5p": {"electrons_per_atom": 5.9, "centre_eV": -7.93, "lower_mark_eV": -9.1, "upper_mark_eV": -7.2}, "La 5d": {"electrons_per_atom": 1.2, "centre_eV": -1.44, "lower_mark_eV": -2.6, "upper_mark_eV": -0.6}, "La 4f": {"electrons_per_atom": 0.2, "centre_eV": -0.64, "lower_mark_eV": -1.5, "upper_mark_eV": -0.2}, "Gd 5d": {"electrons_per_atom": 1.2, "centre_eV": -1.57, "lower_mark_eV": -3.1, "upper_mark_eV": -0.7}, "Gd 4f": {"electrons_per_atom": 7.1, "centre_eV": -2.37, "lower_mark_eV": -2.5, "upper_mark_eV": -1.8}, "O 2p": {"electrons_per_atom": 5.0, "centre_eV": -1.02, "lower_mark_eV": -1.9, "upper_mark_eV": -0.2}}, "shares_within_0.3_eV_of_the_valence_band_top_percent": {"O 2p": 87, "Gd 4f": 4, "La 4f": 1, "La 5d": 1, "Gd 5d": 1, "the rest": 6}, "shares_within_0.3_eV_of_the_conduction_band_bottom_percent": {"La 5d": 18, "Gd 5d": 17, "O 2p": 2, "the rest": 63}, "shares_of_the_highest_filled_state_percent": {"O 2p": 86, "Gd 4f": 8, "the rest": 5}, "shares_of_the_lowest_empty_state_percent": {"Gd 5d": 18, "La 5d": 18, "O 2p": 1, "the rest": 63}}, "structure": {"cell": {"a": 3.678, "c": 13.742}, "sites": [["Cs", "2d", "1/3", "2/3", 0.2538], ["La", "1a", 0, 0, 0], ["Gd", "1b", 0, 0, 0.5], ["O", "2d", "1/3", "2/3", 0.5808], ["O", "2d", "1/3", "2/3", 0.9114]], "relaxed_in": "r²SCAN", "starting_structure": "a calculated one from the Open Quantum Materials Database"}, "ground_state": {"method": "r²SCAN", "program": "our DFT code", "energy_above_hull_meV_per_atom": 16, "magnetic_order": "antiferromagnetic"}, "notes_on_the_results": {"notes": ["The highest energy at which Cs 5p holds most of the states is −6.83 eV, and the next band begins 4.25 eV above that.", "The rest of the states lies in shells that aren't named, such as most elements' outer s, or in no orbital, as between the atoms. At the conduction-band bottom it is so large that the named shells are a poor description. Most metals' empty p shells aren't projected on, so their neighbours' counts and shares take in part of that weight."]}, "run_times": {"this_property": ["Our DFT code, r²SCAN single point with density of states (16 atoms, 196 k-points, 2,025-point k-mesh for the density of states, spin-polarised): 8.8 min on 16 vCPUs (Intel Xeon)."]}}